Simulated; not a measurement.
{"formula": "LiCu6Al", "space_group": "P-6m2", "property": "optical response and colour of a metal", "method": {"name": "r²SCAN", "program": "dft", "known_error": "In our tests on 21 metals, its reflectance near 633 nm missed the measured one by 4 percentage points in the median, but by 19 to 28 in copper, TiN and AuAl₂, and in an earlier test by 38 in VN."}, "notes": ["The spectrum is that of independent particles, without local fields or spin–orbit coupling. The free electrons' damping isn't calculated, but taken as 0.1 eV. The transitions between bands are smeared by 0.1 eV, and their lifetimes, which would smooth peaks and dips, are left out.", "A reflectance is a flat surface's at normal incidence, and the colour is that of its mirror reflection in daylight. They and ε are means over polarisations. The film is free-standing and has that mean ε, and the sunlight is AM1.5G. The sphere is far smaller than the wavelength, and a value for a range is a mean over photon energy.", "r²SCAN puts the filled d bands of Cu too high, so any transitions from them begin too low, in a true metal by some tenths of an eV.", "The lowest plasmon is taken as the first energy at which ε₁ rises through zero with an ε₂ under 2, or under 5 if that zero is sharp. The strongest peak of energy loss can lie far higher. Over 8 eV ε₁ often grazes zero, so the plasmon can be many eV wide, and another zero could have counted. Its energy hasn't been tested against measurement."], "structure": {"cell": {"a": 5.108, "c": 4.19}, "sites": [["Li", "1a", 0, 0, 0], ["Cu", "3j", 0.5015, 0.4985, 0], ["Cu", "3k", 0.8319, 0.1681, 0.5], ["Al", "1d", "1/3", "2/3", 0.5]], "relaxed_in": "r²SCAN", "starting_structure": "a calculated one from the Alexandria database"}, "values": {"unscreened_plasma_energy_of_free_electrons_eV": 7.06, "least_unscreened_plasma_energy_over_polarisations_eV": 6.68, "polarisation_of_plasmon_and_onset": "along c", "lowest_plasmon_eV": 12.31, "interband_onset_eV": null, "reflectance_percent": {"450 nm": 62, "550 nm": 74, "633 nm": 82, "650 nm": 83}, "permittivity_at_633_nm": {"ε1": -19, "ε2": 10}, "interband_ε2": {"0.5 eV": 53, "0.75 eV": 39, "1 eV": 23, "1.25 eV": 26, "1.5 eV": 31, "2 eV": 9.5, "3 eV": 7.0, "5 eV": 6.7}, "plasmonic_quality_−ε1/ε2_at_633_nm": 1.8, "colour_CIELAB": {"L*": 89, "a*": 1, "b*": 9, "C*": 9}, "sunlight_absorbed_by_an_opaque_piece_percent": 22, "daylight_through_a_10_nm_film_percent": 33, "width_of_hyperbolic_range_eV": 0.0, "absorption_of_a_small_sphere_in_water_um2_per_um3": {"400 to 700 nm": 21, "700 to 1350 nm": 2.5}, "mean_interband_ε2_from_800_to_2500_nm": 31}, "ground_state": {"method": "r²SCAN", "program": "dft", "energy_above_hull_meV_per_atom": 0, "magnetic_order": "none"}, "notes_on_the_results": {"notes": ["The free electrons' plasma energy is 7.06 eV (6.7 across c and 7.8 along c). The plasmon is given for light polarised along c, where the crystal conducts best. That polarisation's ε₁ first rises through zero at 4.21 eV, but with an ε₂ of 5.5 that is too damped to count as a plasmon. The lowest zero that is sharp, or has little loss, is the plasmon at 12.31 eV.", "Up to 8 eV, the mean ε₂ of the transitions between bands has local peaks of 35 at 1.4 eV and 7.3 at 4.7 eV. For light polarised along c, the ε₂ of the transitions between bands is already over 1 at 0.3 eV, the lowest energy that is looked at, so no onset is given. A clear window, in which it stays under 1 just above the plasmon, is looked for only where the plasmon lies under 5 eV.", "At 633 nm, depending on the polarisation, it reflects 81% across c and 84% along c, a contrast of 3 points.", "The absorption of a small sphere of it in water has no strong, clear peak between 0.5 and 5 eV, but rises to 79 μm² per μm³ by 5 eV. The sphere's plasmon needs ε₁ near −3.5 and a small ε₂.", "From 4.22 eV to 4.38 eV, ε₁ is negative for one polarisation and positive for another. But to count as hyperbolic it has to be larger in size than ε₂ in both, and no such range is 0.05 eV wide. Within that stretch it comes nearest at 4.28 eV, where ε is −1.0 + 5.9i across c and 0.41 + 6.1i along c."]}, "run_times": {"this_property": ["r²SCAN single point with independent-particle optics (8 atoms, 891 k-points, 93 bands, k·p interpolation between the k-points): 42 s on 4 vCPUs (AMD EPYC)."]}}